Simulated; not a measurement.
{"formula": "NiPdAuIn", "space_group": "Pmmm", "property": "optical response and colour of a metal", "method": {"name": "r²SCAN", "program": "dft", "known_error": "In our tests on 21 metals, its reflectance near 633 nm missed the measured one by 4 percentage points in the median, but by 19 to 28 in copper, TiN and AuAl₂, and in an earlier test by 38 in VN."}, "notes": ["The spectrum is that of independent particles, without local fields or spin–orbit coupling. The free electrons' damping isn't calculated, but taken as 0.1 eV. The transitions between bands are smeared by 0.1 eV, and their lifetimes, which would smooth peaks and dips, are left out.", "A reflectance is a flat surface's at normal incidence, and the colour is that of its mirror reflection in daylight. They and ε are means over polarisations. The film is free-standing and has that mean ε, and the sunlight is AM1.5G. The sphere is far smaller than the wavelength, and a value for a range is a mean over photon energy.", "r²SCAN puts the filled d bands of Au too high, so any transitions from them begin too low, in a true metal by some tenths of an eV.", "The lowest plasmon is taken as the first energy at which ε₁ rises through zero with an ε₂ under 2, or under 5 if that zero is sharp."], "structure": {"cell": {"a": 3.779, "b": 4.017, "c": 4.098}, "sites": [["Ni", "1a", 0, 0, 0], ["Pd", "1g", 0, 0.5, 0.5], ["Au", "1f", 0.5, 0.5, 0], ["In", "1d", 0.5, 0, 0.5]], "relaxed_in": "r²SCAN", "starting_structure": "a calculated one from the Alexandria database"}, "values": {"unscreened_plasma_energy_of_free_electrons_eV": 3.72, "least_unscreened_plasma_energy_over_polarisations_eV": 3.27, "polarisation_of_plasmon_and_onset": "along a", "lowest_plasmon_eV": null, "interband_onset_eV": null, "reflectance_percent": {"450 nm": 58, "550 nm": 62, "633 nm": 62, "650 nm": 62}, "permittivity_at_633_nm": {"ε1": -6.3, "ε2": 22}, "interband_ε2": {"0.5 eV": 38, "0.75 eV": 71, "1 eV": 65, "1.25 eV": 43, "1.5 eV": 31, "2 eV": 21, "3 eV": 9.8, "5 eV": 6.7}, "plasmonic_quality_−ε1/ε2_at_633_nm": 0.29, "colour_CIELAB": {"L*": 83, "a*": 0, "b*": 3, "C*": 3}, "sunlight_absorbed_by_an_opaque_piece_percent": 36, "daylight_through_a_10_nm_film_percent": 22, "width_of_hyperbolic_range_eV": 0.0, "absorption_of_a_small_sphere_in_water_um2_per_um3": {"400 to 700 nm": 17, "700 to 1350 nm": 3.9}, "mean_interband_ε2_from_800_to_2500_nm": 53}, "ground_state": {"method": "r²SCAN", "program": "dft", "energy_above_hull_meV_per_atom": 51, "magnetic_order": "none"}, "notes_on_the_results": {"notes": ["The free electrons' plasma energy is 3.72 eV (4.3 along a, 3.3 along b and 3.5 along c). The plasmon is given for light polarised along a, where the crystal conducts best. That polarisation's ε₁ first rises through zero at 0.49 eV, but with an ε₂ of 61 that is too damped to count as a plasmon. That polarisation has no plasmon up to 24 eV.", "Up to 8 eV, the mean ε₂ of the transitions between bands has a local peak of 79 at 0.8 eV. For light polarised along a, the ε₂ of the transitions between bands is already over 1 at 0.3 eV, the lowest energy that is looked at, so no onset is given.", "At 633 nm, by axis, ε is −17 + 18i along a, −1.4 + 28i along b and −0.90 + 20i along c. Depending on the polarisation, it reflects 73% along a, 60% along b and 54% along c, a contrast of 19 points.", "The absorption of a small sphere of it in water has no strong, clear peak between 0.5 and 5 eV, but rises to 71 μm² per μm³ by 5 eV. The sphere's plasmon needs ε₁ near −3.5 and a small ε₂.", "From 4.02 eV to 4.36 eV, ε₁ is negative for one polarisation and positive for another, and that is the widest of several such stretches. But to count as hyperbolic it has to be larger in size than ε₂ in both, and no such range is 0.05 eV wide. Within that stretch it comes nearest at 4.20 eV, where ε is −1.3 + 7.3i along a, −0.80 + 7.7i along b and 0.59 + 8.0i along c."]}, "run_times": {"this_property": ["r²SCAN single point with independent-particle optics (4 atoms, 972 k-points, 66 bands, k·p interpolation between the k-points): 89 s on 4 vCPUs (AMD EPYC)."]}}